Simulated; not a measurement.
{"film": "amorphous InGaZnO₄", "defect": "one added O", "series": "Added O atoms in amorphous InGaZnO₄, from site to site", "method": "Plane-wave PAW DFT in our DFT code, at the one k-point (¼, ¼, ¼) and at the film's own fixed lattice. r²SCAN found the structures, with the middle of a smooth cutoff at 330 eV in the searches and then at 540 eV. HSE06, DD-PBE0 and HISS are single points at those structures, at 510 eV. DD-PBE0 has 1/ε∞ = 0.276 of exact exchange, by the film's calculated ε∞, and HISS is a double range-separated hybrid. An even number of electrons was relaxed without spin, and then tested for a lower magnetic state in r²SCAN, but in the hybrids only at a peroxide's saddles with a narrow gap. \"HSE06, relaxed\" is no single point, but has each structure converged again in HSE06. At each charge DFT relaxed starting structures about the site. Where a first round of those gave a form of the wanted sort, with an even number of electrons, a learned potential proposed more. The lowest form of that sort was taken, which needn't be the lowest in the cell. Where hops were searched, it then settled, step by step, into any lower minimum that it reaches with its charge kept, either over less than 0.2 eV or, if that minimum is no hop away, by a way no higher than its lowest hop. The film wasn't annealed about it. At −2 the added O is an oxide ion like the rest, and is taken to be the one that is left over when all O are matched to the perfect film's sites by the least movement. At 0 two O are bonded, as a peroxide. The first starts lay within about 3.5 Å of the chosen O, and were followed wherever they relaxed to. The charge −1, which has one hole within 4.2 Å of the added O, was searched from their forms. A single hole counts as trapped if two atoms have at least 0.45 of its spin in r²SCAN, by Hirshfeld's moments. r²SCAN tends to spread a hole, and to distort the film too little about it. It may find none where a hybrid would, and the hybrids' single points may bind one too weakly. That, or a missed form, would make the correlation energy U too low. So a hole was also relaxed in HSE06 directly, with the metals pushed back from one O near the defect, and the spin set there. It began from r²SCAN's lowest minimum, or from the form with no hole, and r²SCAN's starts may include its result. In \"HSE06, relaxed\", levels and comparisons between sites take the lower of the two forms, unless that hole went over 4.2 Å away. Where it's over 0.1 eV the lower, those comparisons leave out the other methods' values that involve this charge, as a film's means always do. They leave out those values in every method where HSE06's hole didn't stay at the defect, and r²SCAN's lies over 0.2 eV above one that spread or went elsewhere. A formation energy has the Fermi level at the same method's conduction edge, counts O from ½O₂ at rest, and has Kumagai and Oba's correction for a charge's images. A level (q/q′) is the Fermi level at which those charges' lowest forms tie. Unless they say otherwise, levels are counted from the same method's conduction edge in the perfect cell, with its atoms at rest, so a positive one is in the band. The valence edge is that cell's highest filled level, and a level under it means that the holes would rather be in the band. Two charges' forms may lie at different places, and what is calculated from both then includes the energy of that move. The edges are from a 2×2×2 mesh through Γ. Electrons that spread over more than a quarter of the atoms are the band's, and give no value. Atoms' charges and spins, lengths and harmonic wavenumbers are r²SCAN's, the last with all but the defect's own atoms held. A free energy adds the ideal gases, those atoms' modes and an O₂'s spin states, less the chosen O's three modes for each O of the film that those atoms include or replace, and no other change in the film's vibrations or edges. To see whether the glass itself had relaxed, each of r²SCAN's forms was undone and relaxed, which can miss a gain. A form one hop away wasn't, and may include one. It's the end of a hop that was recorded, and others may end lower. In, Ga and Zn count as bonded to O, F or N within 2.65, 2.35 and 2.5 Å, and to Cl within 0.35 more. Two anions are bonded within 2.1 Å, or 2.3 with Cl. A metal's count of O leaves out an added O₂. Its bond to O is broken or made if it passes that length by 0.15 Å on both sides. Coordinates are in Å from the middle of the defect's anions, or from the O that has most of a lone hole, as are a form's distances to the chosen site and to other forms. The film's change leaves out any atom that is added or taken out, with its bonds.", "film's_making": "The film is modelled by 8 cubic, periodic and stoichiometric cells of 168 atoms, with no surface and no hydrogen of their own. A learned potential cooled each from a melt, at 10 K/ps from 1,900 to 700 K, at no pressure. r²SCAN relaxed the cells to zero pressure, though a cube keeps a shear stress of about 1 GPa, and aged them: it put a vacancy (neutral, and +2) or a proton at each O, or a hydride beside each metal atom, relaxed, undid that and relaxed again, and kept any form that was over 0.04 eV lower with no O–O or metal–metal bond. A wider search can still find lower ones. A sputtered or ALD film isn't made so, and its structure may differ.", "known_errors": "At 30 sites of ten such defects in three compositions, r²SCAN's search was repeated with up to twice the starts and other random shakes. Of their 55 forms, 51 kept their energy within 0.05 eV. The other four differed by 0.3 to 0.5 eV (20 to 35% of r²SCAN's mean gap), two each way, so a search can miss a lower form. In cells four times as large, relaxed again in r²SCAN at the lower cutoff and with no new search, 55 formation energies moved by 0.13 eV, and 39 levels by 0.12 (root mean squares; both about 9% of that gap). Those of charged added O, of two holes and of two trapped electrons moved by up to 0.5. At the same structures, 16 r²SCAN levels differed in VASP by 0.04 eV, and 47 formation energies by 0.08 (root mean squares; 3 and 6% of that gap). From each method's conduction edge, 27 two-electron levels of added O, and of N, F or Cl in an O's place, lay on average 0.60 eV higher in r²SCAN than in the RPA with G₀W₀'s edge, and 0.42 higher in HSE06 (20 and 14% of G₀W₀'s gap). DD-PBE0's and HISS's differed from the RPA's by 2 and 4% of it (root mean squares).", "lab_check": "No energy or level of this defect in an amorphous film was compared with a measurement, so those and their trends with composition are unchecked. We found no sound measured energy of a peroxide of In, Ga or Zn. In crystals, the enthalpies of making Li₂O₂, SrO₂ and BaO₂ from their metals' oxides and O₂ were compared with measured ones, at 298 K and with r²SCAN's harmonic modes. HSE06's were too high by 0.29 eV for each added O (a root mean square; 49% of their size), which misses our bar of 0.2 eV, DD-PBE0's by 49%, HISS's by 41% and r²SCAN's by 27%. HSE06's changes between metals were off by 17% of the measured changes, within our bar of 50%. HSE06's gap of amorphous InGaZnO₄ is 21% under measured ones, and DD-PBE0's and HISS's are 8 to 9% over.", "cell": {"atoms": "In24 Ga24 Zn24 O96", "side_Å": 12.96, "film's_density_g/cm³": 5.84}, "site": "cell 4, site 92, an O that was chosen at random, apart from its cell's others", "cell's_gap_eV": {"r²SCAN": 1.54, "HSE06": 2.65, "DD-PBE0": 3.6, "HISS": 3.55, "HSE06, relaxed": 2.73}, "calculated_static_permittivity_in_the_correction": 13.1, "charges": [{"charge": "0", "starting_structures": "45", "it_is": "a peroxide ion", "bonds": ["O–O at 1.468 Å"], "its_anions": [{"atom": "O", "its_metals_(and_how_many_O_each_has)": "In at 2.22 Å (6 O)", "Bader_charge_e": -0.65}, {"atom": "O", "its_metals_(and_how_many_O_each_has)": "Ga at 1.92 Å (4 O), Ga at 2.08 Å (5 O), In at 2.39 Å (6 O)", "Bader_charge_e": -0.8}], "from_the_chosen_site_Å": 3.13, "film's_change": {"furthest_move": "Zn by 0.57 Å", "move_over_0.5_Å": "1 Zn", "bonds_broken": "1 Zn–O", "bonds_made": "1 Zn–O"}, "atoms_within_3.5_Å_xyz": "O 0.55 -0.47 0.12; O -0.55 0.47 -0.12; Ga -1.90 -0.08 -1.38; In 1.60 0.85 1.58; Ga -1.76 0.61 1.55; In 0.08 2.31 -1.51; O -0.36 1.56 2.35; O 1.38 0.86 -2.36; Ga 2.62 -0.04 -1.35; O 1.24 2.73 0.30; In 0.00 -2.17 2.11; O -1.78 -1.11 2.18; O -3.02 0.30 0.05; O -1.66 -1.68 -2.08; Zn 1.04 -2.80 -1.16; O -1.60 1.34 -2.44; O 2.56 -1.77 -0.79; O 1.50 -0.94 2.69; O 3.23 0.96 0.15; O -0.34 -3.42 0.31", "its_own_atoms'_wavenumbers_cm⁻¹": [919, 510, 395, 366, 247, 230], "formation_energy_eV": {"r²SCAN": 1.16, "HSE06": 1.35, "DD-PBE0": 1.34, "HISS": 1.28, "HSE06, relaxed": 1.34}, "to_add_for_a_free_energy_eV": {"against": "0.2 bar of O₂"}}, {"charge": "−1", "starting_structures": "15", "its_anions": [{"atom": "O", "its_metals_(and_how_many_O_each_has)": "Ga at 1.85 Å (4 O), Zn at 2.00 Å (4 O), In at 2.20 Å (5 O)", "Bader_charge_e": -1.11, "spin": 0.33}], "atoms_with_at_least_0.1_of_the_hole's_spin": [{"atom": "O", "its_metals_(and_how_many_O_each_has)": "Zn at 1.94 Å (4 O), Zn at 1.97 Å (4 O), In at 2.20 Å (5 O)", "Bader_charge_e": -0.98, "spin": 0.52, "is_the_defect's_own_atom": false}, {"atom": "O", "its_metals_(and_how_many_O_each_has)": "Ga at 1.85 Å (4 O), Zn at 2.00 Å (4 O), In at 2.20 Å (5 O)", "Bader_charge_e": -1.11, "spin": 0.33, "from_the_first_Å": 2.25, "is_the_defect's_own_atom": true}], "from_the_chosen_site_Å": 6.18, "film's_change": {"furthest_move": "Zn by 1.10 Å", "move_over_0.5_Å": "3 Zn and 3 O", "bonds_broken": "1 Ga–O and 5 Zn–O", "bonds_made": "4 Zn–O"}, "atoms_within_3.5_Å_xyz": "O 0.00 0.00 0.00; Ga 0.88 -1.12 -1.19; Zn -1.05 -0.22 1.69; In 0.50 2.06 0.60; O 0.10 1.65 -1.53; O 0.24 1.11 2.48; O 1.83 -2.17 -0.06; O -0.05 -1.86 -2.56; Zn -1.57 1.28 -2.51; O -0.51 -1.85 2.60; O 2.38 -0.45 -2.15; Zn 1.01 -2.77 1.58; O -2.72 -1.90 0.58; O -2.81 0.60 1.95; Zn 1.64 1.46 -2.70", "formation_energy_eV": {"r²SCAN": 0.03, "HSE06": 0.27, "DD-PBE0": -0.15, "HISS": -0.23, "HSE06, relaxed": 0.24}, "of_which_the_images'_correction_in_r²SCAN_eV": 0.09, "the_hole_as_it_relaxed_in_HSE06_directly,_with_that_method's_lengths_and_spins": {"its_anions": [{"atom": "O", "its_metals_(and_how_many_O_each_has)": "Ga at 1.85 Å (4 O), Zn at 2.03 Å (4 O), In at 2.19 Å (5 O)", "spin": 0.33}], "atoms_with_at_least_0.1_of_the_hole's_spin": [{"atom": "O", "its_metals_(and_how_many_O_each_has)": "Zn at 1.96 Å (4 O), Zn at 2.00 Å (4 O), In at 2.20 Å (5 O)", "spin": 0.58, "is_the_defect's_own_atom": false}, {"atom": "O", "its_metals_(and_how_many_O_each_has)": "Ga at 1.85 Å (4 O), Zn at 2.03 Å (4 O), In at 2.19 Å (5 O)", "spin": 0.33, "from_the_first_Å": 2.2, "is_the_defect's_own_atom": true}], "from_the_chosen_site_Å": 6.21, "from_the_other_charges'_forms_Å": {"0": 4.6, "−2": 0.9}, "film's_change": {"furthest_move": "Zn by 1.13 Å", "move_over_0.5_Å": "4 Zn and 4 O", "bonds_broken": "1 Ga–O and 5 Zn–O", "bonds_made": "4 Zn–O"}, "formation_energy_eV": {"HSE06, relaxed": 0.24}}}, {"charge": "−2", "starting_structures": "39", "it_is": "an oxide ion", "its_anions": [{"atom": "O", "its_metals_(and_how_many_O_each_has)": "Ga at 1.88 Å (5 O), Zn at 2.00 Å (4 O), Zn at 2.21 Å (5 O), In at 2.25 Å (5 O)", "Bader_charge_e": -1.3}], "from_the_chosen_site_Å": 5.81, "film's_change": {"furthest_move": "O by 1.10 Å", "move_over_0.5_Å": "3 O and 4 Zn", "bonds_broken": "5 Zn–O", "bonds_made": "4 Zn–O"}, "atoms_within_3.5_Å_xyz": "O 0.00 0.00 0.00; Ga 0.37 -0.45 -1.79; Zn -1.50 0.22 1.31; Zn 0.49 -1.98 0.87; In 0.12 2.25 0.00; O -0.25 1.51 -2.05; O -0.26 1.60 2.04; O 1.17 -2.11 -1.02; O -1.09 -1.47 2.14; Zn 0.91 0.26 2.94; O 1.98 -0.16 -2.74; O -0.68 -1.23 -3.12", "its_own_atoms'_wavenumbers_cm⁻¹": [616, 400, 262], "highest_filled_Kohn–Sham_level,_where_it's_over_the_valence_edge_and_lies_at_the_defect,_from_the_conduction_edge_eV": {"HISS": -3.11}, "formation_energy_eV": {"r²SCAN": -1.13, "HSE06": -1.23, "DD-PBE0": -2.04, "HISS": -2.08, "HSE06, relaxed": -1.28}, "of_which_the_images'_correction_in_r²SCAN_eV": 0.35, "to_add_for_a_free_energy_eV": {"against": "0.2 bar of O₂"}}], "between_the_charges'_forms_in_r²SCAN_Å": {"0 and −1": 4.6, "0 and −2": 5.2, "−1 and −2": 0.9}, "levels_from_the_conduction_edge_eV": {"(0/−2)": {"r²SCAN": -1.15, "HSE06": -1.29, "DD-PBE0": -1.69, "HISS": -1.68, "HSE06, relaxed": -1.31}, "(0/−1)": {"r²SCAN": -1.13, "HSE06": -1.08, "DD-PBE0": -1.49, "HISS": -1.51, "HSE06, relaxed": -1.1}, "(−1/−2)": {"r²SCAN": -1.17, "HSE06": -1.5, "DD-PBE0": -1.9, "HISS": -1.86, "HSE06, relaxed": -1.52}}, "those_levels_over_the_valence_edge_eV": {"(0/−2)": {"r²SCAN": 0.4, "HSE06": 1.36, "DD-PBE0": 1.91, "HISS": 1.87, "HSE06, relaxed": 1.42}, "(0/−1)": {"r²SCAN": 0.41, "HSE06": 1.57, "DD-PBE0": 2.11, "HISS": 2.05, "HSE06, relaxed": 1.63}, "(−1/−2)": {"r²SCAN": 0.38, "HSE06": 1.15, "DD-PBE0": 1.7, "HISS": 1.7, "HSE06, relaxed": 1.21}}, "correlation_energy_U,_the_second_electron's_level_less_the_first's_eV": {"r²SCAN": -0.04, "HSE06": -0.42, "DD-PBE0": -0.41, "HISS": -0.35, "HSE06, relaxed": -0.42}, "stablest_of_these_charges_at_the_conduction_edge,_before_any_hop": {"r²SCAN": "−2", "HSE06": "−2", "DD-PBE0": "−2", "HISS": "−2", "HSE06, relaxed": "−2"}, "those_methods_agree_on_it": true, "repeats": [{"method": "Exact exchange with RPA correlation in our DFT code, on r²SCAN's orbitals, with a screening cutoff of 200 eV and at the same k-point and structures. The program warns of so coarse a mesh, but in one InGaZnO₄ cell a 2×2×2 one moved a level and two barriers of vacancies or H by under 0.01 eV (about 1% of a barrier). The gap and the edge are G₀W₀'s, on r²SCAN, with a 2×2×2 mesh and a screening cutoff of 100 eV, and the images' correction is r²SCAN's.", "cell's_gap_eV": 3.13, "level_(0/−2)_from_the_conduction_edge_eV": -1.73}], "notes": ["At charge −2, this is the form into which it settled while its hops were searched, 0.13 eV under the first search's lowest in r²SCAN.", "At charge −1, the film doesn't go back once the defect is undone, but in r²SCAN stays 0.17 eV over where it began.", "At charge −2, the film doesn't go back once the defect is undone, but in r²SCAN stays 0.17 eV over where it began."], "note_on_the_runs": "A run of rough relaxations has up to four, with the time of all and the steps of the longest.", "run_times": ["rough r²SCAN relaxations of a search, in our DFT code, 49 runs (168 to 169 atoms): 55 to 1,811 s each on 4 vCPUs (AMD EPYC, AMD EPYC 9755, Intel Xeon).", "relaxations with a learned potential, and not DFT, 2 runs (169 atoms): 6 s each on one shared H100.", "r²SCAN relaxation and single point, in our DFT code, 7 runs (168 to 169 atoms): 205 to 916 s each on 8 vCPUs (AMD EPYC, AMD EPYC 9755, Intel Xeon).", "single points in HSE06, DD-PBE0, HISS, with the search for lower states, in our DFT code, 4 runs (169 atoms): 39 to 144 s each on one H100.", "HSE06 relaxation and single point, in our DFT code, 5 runs (169 atoms): 23 to 78 s each on one H100.", "r²SCAN force constants by finite differences, in our DFT code, 4 runs (168 to 169 atoms): 256 to 1,030 s each on 8 vCPUs (AMD EPYC, AMD EPYC 9755, Intel Xeon).", "the molecule O₂ in each method, in our DFT code (2 atoms): 231 s on 8 vCPUs (AMD EPYC).", "single point with r²SCAN, then GW, in our DFT code (168 atoms): 41 s on one H200.", "single point with r²SCAN, then the RPA, in our DFT code, 3 runs (169 atoms): 95 to 97 s each on one H100.", "r²SCAN relaxation and single point, in our DFT code (168 atoms): 13 s on one H200.", "single points in HSE06, DD-PBE0, HISS, with the search for lower states, in our DFT code (168 atoms): 51 s on one H200.", "HSE06 relaxation and single point, in our DFT code (168 atoms): 25 s on one H200.", "single points in r²SCAN, HSE06, DD-PBE0, HISS, with the search for lower states, in our DFT code (168 atoms): 118 s on one H200.", "single points in HSE06, with the search for lower states, in our DFT code (168 atoms): 38 s on one H200."]}